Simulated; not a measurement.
{"formula": "InP", "crystal": "InP", "space_group": "F-43m", "property": "how much a point defect lowers the lattice thermal conductivity", "of": {"defect": "La on In's site", "site": "4a (0, 0, 0)", "charge": 0, "unpaired_electrons": 0, "guest's_distance_from_that_site_in_r²SCAN_Å": 0.0, "masses_amu": {"La": 138.9, "In": 114.8}, "1e20_per_cm3_as_percent_of_the_atoms": 0.26}, "series": ["Defects on In's site in InP, at a charge of 0, as scatterers of heat", "La on In's site in InP, at each charge, as a scatterer of heat", "La on In's site in different crystals, at a charge of 0, as a scatterer of heat"], "method": {"programs": "VASP 6.6.1 for the forces, phono3py 4.13 for three-phonon scattering and the Boltzmann equation, FourPhonon 1.3 for four-phonon scattering, and our own scripts for the sum over the three lowest branches, isotope scattering (by Tamura's formula), relaxations, force constants and T-matrix", "steps": ["The defect's spin and starting structure were taken from a separate search of ours in VASP, among several structures.", "It was relaxed in r²SCAN in supercells of 64 and 216 sites, and from r²SCAN's structure in HSE06 and in PBEsol in 64, each at that method's own lattice constants. Since one k-point can distort a defect in the small supercell, r²SCAN relaxed it there with 4 symmetric ones, and the force that one alone then leaves was taken out of the other two methods' relaxations. Its distances and stretching constants are given for the large supercell in r²SCAN, and for the small one in the other two.", "In each of those, force constants were calculated for the guest and its first neighbours, and for any far-moved or spin-bearing atoms and their neighbours, by moves of ±0.02 Å, with symmetry used for equivalent atoms. In r²SCAN's small supercell that was done for the nearest 17 atoms, out to about the second neighbours, and every method takes the outer ones' part from there. HSE06 and PBEsol take the change from the small supercell to the large one from r²SCAN. Further out, to about 12 Å, the change in the force constants comes from the defect's strain and the pure crystal's third-order constants.", "Each phonon's rate of scattering is the T-matrix's, which holds to all orders for one defect in an endless crystal (after Mingo and others, 2010). It's averaged over the defect's orientations, multiplied by the concentration, and added to the phonon's other rates. A rate that is given for a frequency is a weighted mean over the phonons within about 12% of it, each scaled to it as the fourth power (or within about 20% and as the square, for the pure crystal's). So near a sharp resonance it can be far from the rate at that very frequency. Mass and bonds interfere, so their separate parts don't add up to the whole. A resonance here is a frequency at which one scattering channel's phase shift rises through an odd multiple of π/2, where that channel scatters as strongly as it can. It may be sharp or very broad, and is counted only if the shift goes on by at least 0.1π before it falls back. The shifts are found with the crystal's spectrum smoothed over about 0.2% of its highest frequency, so a resonance that needs a sharper feature of that spectrum, such as a flat band's edge, isn't counted. In 200 tests on coarser grids of frequencies and wavevectors, 96% gave the same result within 3%. In the others the lowest resonance moved by up to 60%, or was found on only one grid.", "The pure crystal was relaxed in each method, at 0 K and with no thermal expansion. HSE06's was relaxed in r²SCAN with the hybrid's change in the forces and stress added, as found in a supercell of 64 atoms.", "Its harmonic force constants come from moving each atom by ±0.02 Å, in r²SCAN in a supercell of 216 atoms. HSE06's and PBEsol's are those, plus the method's own difference from r²SCAN in 64 atoms. Each supercell has one k-point, away from Γ, and a cutoff of 420 eV. The host's In has its d shell in the PAW core. The dipoles' long-range part has VASP's Born charges in PBEsol, and the electronic permittivity in r²SCAN from our DFT code. It's multiplied by 1.01 in HSE06 and 0.87 in PBEsol, as fitted to their distant force constants.", "Its third- and fourth-order constants were fitted to the forces in small, randomly shaken supercells, in r²SCAN and in PBEsol. HSE06 has no fit of its own. It takes r²SCAN's, with the third order multiplied by 1.04, the ratio of the two methods' cubic forces in one shaken supercell.", "The conductivity is the lattice's alone, with three-phonon, four-phonon and natural isotope scattering, and is a mean over directions unless one is named. Relaxation times were summed over a mesh of 29,791 wavevectors, except in the three lowest branches, which our own script summed over 6,000 distinct ones that crowd towards Γ. There the three- and four-phonon rates are interpolated, with the three-phonon ones near Γ calculated on meshes two and four times as fine. For longer waves than were calculated, both are taken to fall as the square of the frequency. What the full solution of the Boltzmann equation adds to the relaxation times' result was taken from a mesh of 9,261 wavevectors, and the tunnelling between branches was added."], "known_error": "This method missed our pass mark against measurements at 300 K. For 11 impurities that give few free carriers, r²SCAN's added thermal resistivity is typically off by a factor of 1.6, either way, where the mark was 1.5. The worst three are off by 2.5 to 3, and the conductivity itself typically by 22%. Of 21 pairs of their samples that differ clearly, 15 are in the right order. A twelfth impurity gave no result. The change in the force constants is cut off beyond the nearest atoms, in every method alike. Against r²SCAN's own forces for a frozen sound wave, on ten dopants, that put the bonds' part of the scattering off by about 10% in the middle of the acoustic band, and by a typical factor of 1.5 (2.7 at worst) at the lowest frequencies tested, either way. Against published calculations of 12 defects, r²SCAN's added resistivity is within 40% for nine. For three shallow dopants it's about two to four times smaller than theirs, which we haven't explained."}, "results": {"r²SCAN": {"mean_conductivity_at_300_K_W_per_m_K": {"pure": 63.4, "1e17 per cm³": 62.3, "1e18 per cm³": 55.8, "1e19 per cm³": 38.9, "1e20 per cm³": 20.6, "1e21 per cm³": 8.24}, "defects_per_cm3_that_lower_it_by": {"a tenth": 7.6e+17, "half": 2.3e+19}, "with_1e20_defects_per_cm3": {"fall_at_300_K_percent": 67, "added_thermal_resistivity_at_300_K_m_K_per_kW": 33, "conductivity_at_300_K_with_part_of_the_scattering_W_per_m_K": {"the change of mass alone": 53.7, "the change of the bonds alone": 21.1}, "other_conductivities_W_per_m_K": {"at 200 K": {"pure": 114, "with_defects": 28.3}, "at 400 K": {"pure": 41.8, "with_defects": 16.3}, "at 600 K": {"pure": 23.1, "with_defects": 11.4}, "with boundaries that limit free paths to 20 nm, at 300 K": {"pure": 5.05, "with_defects": 3.72}, "with boundaries that limit free paths to 100 nm, at 300 K": {"pure": 14.2, "with_defects": 7.66}, "with boundaries that limit free paths to 1000 nm, at 300 K": {"pure": 36.9, "with_defects": 13.1}}, "below_which_half_of_the_heat_is_carried_by_relaxation_times_at_300_K": {"frequency_THz": {"pure": 1.5}, "free_path_nm": {"pure": 620}}, "mean_scattering_rates_of_phonons_at_300_K_per_ns": {"0.5 THz": {"by_the_defects": 0.36, "by_their_mass_alone": 0.0024, "by_their_bonds_alone": 0.34, "in_the_pure_crystal": 1.2}, "1 THz": {"by_the_defects": 29, "by_their_mass_alone": 0.06, "by_their_bonds_alone": 19, "in_the_pure_crystal": 5.0}, "1.5 THz": {"by_the_defects": 88, "by_their_mass_alone": 0.92, "by_their_bonds_alone": 110, "in_the_pure_crystal": 5.9}, "2 THz": {"by_the_defects": 56, "by_their_mass_alone": 4.9, "by_their_bonds_alone": 56, "in_the_pure_crystal": 20}}}, "lowest_resonance": {"frequency_THz": 1.2}, "the_guest's_neighbours": [{"to": "4 P", "distance_Å": 2.81, "stretching_constant_eV_per_Å2": 5.8}], "In's_neighbours_in_the_pure_crystal": [{"to": "4 P", "distance_Å": 2.58, "stretching_constant_eV_per_Å2": 5.6}], "principal_stiffnesses_against_moving_that_atom_alone_eV_per_Å2": {"La": [8.5, 8.5, 8.5], "In in the pure crystal": [9.1, 9.1, 9.1]}}, "HSE06": {"mean_conductivity_at_300_K_W_per_m_K": {"pure": 70.2, "1e17 per cm³": 68.7, "1e18 per cm³": 60.8, "1e19 per cm³": 42.6, "1e20 per cm³": 23.3, "1e21 per cm³": 9.26}, "defects_per_cm3_that_lower_it_by": {"a tenth": 6.6e+17, "half": 2.3e+19}, "with_1e20_defects_per_cm3": {"fall_at_300_K_percent": 67, "added_thermal_resistivity_at_300_K_m_K_per_kW": 29, "conductivity_at_300_K_with_part_of_the_scattering_W_per_m_K": {"the change of mass alone": 59.5, "the change of the bonds alone": 23.9}, "other_conductivities_W_per_m_K": {"at 200 K": {"pure": 124, "with_defects": 32.0}, "at 400 K": {"pure": 46.4, "with_defects": 18.3}, "at 600 K": {"pure": 26.5, "with_defects": 12.8}, "with boundaries that limit free paths to 20 nm, at 300 K": {"pure": 5.17, "with_defects": 3.82}, "with boundaries that limit free paths to 100 nm, at 300 K": {"pure": 14.8, "with_defects": 8.12}, "with boundaries that limit free paths to 1000 nm, at 300 K": {"pure": 39.8, "with_defects": 14.5}}, "below_which_half_of_the_heat_is_carried_by_relaxation_times_at_300_K": {"frequency_THz": {"pure": 1.6}, "free_path_nm": {"pure": 690}}, "mean_scattering_rates_of_phonons_at_300_K_per_ns": {"0.5 THz": {"by_the_defects": 0.26, "by_their_mass_alone": 0.0021, "by_their_bonds_alone": 0.25, "in_the_pure_crystal": 1.1}, "1 THz": {"by_the_defects": 13, "by_their_mass_alone": 0.051, "by_their_bonds_alone": 9.8, "in_the_pure_crystal": 4.9}, "1.5 THz": {"by_the_defects": 110, "by_their_mass_alone": 0.66, "by_their_bonds_alone": 140, "in_the_pure_crystal": 4.6}, "2 THz": {"by_the_defects": 62, "by_their_mass_alone": 4.8, "by_their_bonds_alone": 62, "in_the_pure_crystal": 17}}}, "lowest_resonance": {"frequency_THz": 1.3}, "the_guest's_neighbours": [{"to": "4 P", "distance_Å": 2.79, "stretching_constant_eV_per_Å2": 6.1}], "In's_neighbours_in_the_pure_crystal": [{"to": "4 P", "distance_Å": 2.56, "stretching_constant_eV_per_Å2": 5.8}], "principal_stiffnesses_against_moving_that_atom_alone_eV_per_Å2": {"La": [8.8, 8.8, 8.8], "In in the pure crystal": [9.4, 9.4, 9.4]}}, "PBEsol": {"mean_conductivity_at_300_K_W_per_m_K": {"pure": 52.4, "1e17 per cm³": 51.7, "1e18 per cm³": 47.0, "1e19 per cm³": 32.9, "1e20 per cm³": 17.1, "1e21 per cm³": 7.1}, "defects_per_cm3_that_lower_it_by": {"a tenth": 9.5e+17, "half": 2.5e+19}, "with_1e20_defects_per_cm3": {"fall_at_300_K_percent": 67, "added_thermal_resistivity_at_300_K_m_K_per_kW": 39, "conductivity_at_300_K_with_part_of_the_scattering_W_per_m_K": {"the change of mass alone": 45.0, "the change of the bonds alone": 17.5}, "other_conductivities_W_per_m_K": {"at 200 K": {"pure": 97.6, "with_defects": 23.6}, "at 400 K": {"pure": 34.2, "with_defects": 13.5}, "at 600 K": {"pure": 18.5, "with_defects": 9.37}, "with boundaries that limit free paths to 20 nm, at 300 K": {"pure": 4.65, "with_defects": 3.39}, "with boundaries that limit free paths to 100 nm, at 300 K": {"pure": 12.4, "with_defects": 6.58}, "with boundaries that limit free paths to 1000 nm, at 300 K": {"pure": 30.6, "with_defects": 10.7}}, "below_which_half_of_the_heat_is_carried_by_relaxation_times_at_300_K": {"frequency_THz": {"pure": 1.4}, "free_path_nm": {"pure": 630}}, "mean_scattering_rates_of_phonons_at_300_K_per_ns": {"0.5 THz": {"by_the_defects": 0.57, "by_their_mass_alone": 0.0028, "by_their_bonds_alone": 0.55, "in_the_pure_crystal": 1.5}, "1 THz": {"by_the_defects": 130, "by_their_mass_alone": 0.077, "by_their_bonds_alone": 67, "in_the_pure_crystal": 4.5}, "1.5 THz": {"by_the_defects": 84, "by_their_mass_alone": 1.5, "by_their_bonds_alone": 88, "in_the_pure_crystal": 9.6}, "2 THz": {"by_the_defects": 50, "by_their_mass_alone": 4.1, "by_their_bonds_alone": 49, "in_the_pure_crystal": 27}}}, "lowest_resonance": {"frequency_THz": 1.1}, "the_guest's_neighbours": [{"to": "4 P", "distance_Å": 2.78, "stretching_constant_eV_per_Å2": 5.9}], "In's_neighbours_in_the_pure_crystal": [{"to": "4 P", "distance_Å": 2.57, "stretching_constant_eV_per_Å2": 5.6}], "principal_stiffnesses_against_moving_that_atom_alone_eV_per_Å2": {"La": [8.3, 8.3, 8.3], "In in the pure crystal": [8.9, 8.9, 8.9]}}}, "agreement": "At 300 K, 1e20 of these defects per cm³ lower the mean conductivity by 67% in r²SCAN, 67% in HSE06 and 67% in PBEsol. So the methods roughly agree on the added resistivity, whose largest value is 1.37 times the smallest. Beside that of the In that it replaces, the guest's mean stiffness is 7% lower in r²SCAN, 6% lower in HSE06 and 6% lower in PBEsol. In every method the change of the bonds alone scatters more than that of mass. The lowest resonance is at 1.2 THz in r²SCAN, 1.3 THz in HSE06 and 1.1 THz in PBEsol.", "structure": {"host": {"cell_in_Å": {"r²SCAN": {"a": 5.947}, "HSE06": {"a": 5.922}, "PBEsol": {"a": 5.932}}, "sites_in_r²SCAN": [["In", "4a", 0.0, 0.0, 0.0], ["P", "4c", 0.25, 0.25, 0.25]], "starting_structure": "a measured one from the Crystallography Open Database"}, "the_guest's_place_in_r²SCAN_as_fractions_of_the_cell": [0.0, 0.0, 0.0], "nearby_atoms_in_r²SCAN_in_Å_from_the_guest_with_x_along_a_and_y_in_the_plane_of_a_and_b": [["La", 0.0, 0.0, 0.0], ["P", 1.62, 1.62, 1.62], ["P", -1.62, -1.62, 1.62], ["P", -1.62, 1.62, -1.62], ["P", 1.62, -1.62, -1.62], ["In", 3.03, 3.03, 0.01], ["In", -3.03, -3.03, 0.01], ["In", -3.03, 0.01, -3.03], ["In", -0.01, 3.03, -3.03], ["In", 3.03, 0.01, 3.03], ["In", -0.01, -3.03, 3.03], ["In", 3.03, -3.03, -0.01], ["In", 0.01, -3.03, -3.03], ["In", 3.03, -0.01, -3.03], ["In", -3.03, 3.03, -0.01], ["In", -3.03, -0.01, 3.03], ["In", 0.01, 3.03, 3.03]]}, "notes": {"on all the methods": ["These values are for this defect alone, spread at random, with no clusters or precipitates. The higher concentrations may be far more than the crystal can dissolve.", "Spin–orbit coupling is left out.", "In r²SCAN, the added resistivity at 1e20 per cm³ changes by 2.2% without the finest mesh of wavevectors, by relaxation times, and by 1.7% if the second neighbours' own force constants come from the strain alone.", "In the small supercell, one k-point leaves a force of up to 0.12 eV/Å in r²SCAN on the structure that was relaxed with several. So the defect feels its periodic images strongly there, and the other methods' differences from r²SCAN are less sure.", "The pure crystal's own force constants and scattering rates were calculated once beforehand, in 161 core-hours, which the runs below leave out."], "on r²SCAN": ["Left free, it lost some of the symmetry of r²SCAN's structure in the small supercell, but gained under 1 meV by that. The single k-point lacks that symmetry too and is the likely cause, so it was relaxed again with the symmetry held, and that is the structure used."], "on PBEsol": ["Left free, it lost some of the symmetry of r²SCAN's structure in the small supercell, but gained under 1 meV by that. The single k-point lacks that symmetry too and is the likely cause, so it was relaxed again with the symmetry held, and that is the structure used."]}, "run_times": ["r²SCAN relaxation in VASP, 3 runs (64 to 216 atoms): 705 to 1,567 s each on 32 vCPUs (Intel Xeon).", "r²SCAN relaxation in VASP (64 atoms): 93 s on 16 vCPUs (AMD EPYC).", "r²SCAN force constants in VASP (64 atoms): 1,059 s on 16 vCPUs (Intel Xeon).", "the change in the force constants, and the supercell's stability, 4 runs: 1 to 2 s each on 4 vCPUs (AMD EPYC, Intel Xeon).", "r²SCAN force constants in VASP, 2 runs (216 atoms): 1,566 to 1,569 s each on 32 vCPUs (AMD EPYC, Intel Xeon).", "the T-matrix, and the Boltzmann equation in phono3py, 3 runs: 366 to 416 s each on 16 vCPUs (AMD EPYC).", "the scattering's phase shifts, for any resonances, 3 runs: 61 to 102 s each on 16 vCPUs (AMD EPYC).", "HSE06 relaxation in VASP (64 atoms): 337 s on 16 vCPUs (Intel Xeon).", "HSE06 force constants in VASP (64 atoms): 1,822 s on 16 vCPUs (AMD EPYC).", "PBEsol relaxation in VASP, 2 runs (64 atoms): 67 to 270 s each on 16 vCPUs (Intel Xeon).", "PBEsol force constants in VASP (64 atoms): 385 s on 16 vCPUs (AMD EPYC)."]}